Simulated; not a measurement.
{"formula": "CeThNi2Ge2", "space_group": "P-3m1", "property": "band gap", "method": {"name": "HSE06, without phonons or spin–orbit coupling", "program": "dft", "known_error": "In our tests HSE06 closed several narrow gaps, of up to 0.3 eV, and an optical one of 0.75 eV. A zero can also be false where the real crystal has a lower symmetry."}, "notes": ["The remaining notes are on the crystal's structure and ground state.", "r²SCAN leaves the 4f electron of trivalent Ce at the Fermi level, which can make an insulator a metal. A partly filled 4f shell has several states in r²SCAN, and a calculation can end in one that is up to 0.1 eV per atom above the lowest.", "r²SCAN can give a metal moments that are too large, or that the real one lacks, and can choose the wrong order."], "caution": "Some of these results are doubtful; see the notes after them.", "values": {"band_gap_eV": 0.0, "sizes_of_the_largest_moments_within_atomic_spheres_μB": {"Ce": 0.97}}, "structure": {"cell": {"a": 4.181, "c": 7.803}, "sites": [["Ce", "1a", 0, 0, 0], ["Th", "1b", 0, 0, 0.5], ["Ni", "2d", "1/3", "2/3", 0.2535], ["Ge", "2d", "1/3", "2/3", 0.7566]], "relaxed_in": "r²SCAN", "starting_structure": "a calculated one from the Alexandria database"}, "ground_state": {"method": "r²SCAN", "program": "dft", "energy_above_hull_meV_per_atom": 0, "band_gap_eV": 0.0, "band_gap_with_spin_orbit_eV": 0.0, "magnetic_order": "antiferromagnetic", "kind_of_order_is_decided_in_this_method": false}, "notes_on_the_results": {"notes": ["HSE06's state is the lower of two that were found with the d or f orbitals filled differently, by 4 meV per atom.", "The remaining notes are on the crystal's structure and ground state.", "The magnetic order is undecided, since the lowest states are too close to rank with confidence."]}, "run_times": {"this_property": ["HSE06 single point with band energies, 2 runs (12 atoms, 72 k-points, bands at 8 k-points, spin-polarised): 9.1 to 75 min each on 16 vCPUs.", "PBEsol+U single point, 2 runs (12 atoms, 12 k-points, spin-polarised): 26 s to 1.9 min each on 4 vCPUs (Intel Xeon).", "PBEsol+U search for the lowest filling of the orbitals (12 atoms, 12 k-points, spin-polarised, light settings): 1.7 min on 4 vCPUs (Intel Xeon).", "Together these used 23 vCPU-hours."]}}